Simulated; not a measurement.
{"formula": "MoFeRh2", "space_group": "I4/mmm", "property": "optical response and colour of a metal", "method": {"name": "r²SCAN", "program": "dft", "known_error": "In our tests on 21 metals, its reflectance near 633 nm missed the measured one by 4 percentage points in the median, but by 19 to 28 in copper, TiN and AuAl₂, and in an earlier test by 38 in VN."}, "notes": ["The spectrum is that of independent particles, without local fields or spin–orbit coupling. The free electrons' damping isn't calculated, but taken as 0.1 eV. The transitions between bands are smeared by 0.1 eV, and their lifetimes, which would smooth peaks and dips, are left out.", "A reflectance is a flat surface's at normal incidence, and the colour is that of its mirror reflection in daylight. They and ε are means over polarisations. The film is free-standing and has that mean ε, and the sunlight is AM1.5G. The sphere is far smaller than the wavelength, and a value for a range is a mean over photon energy.", "These are the figures of the magnetic order that is given, and can change much with that order. The plasma energy and colour can be far off if the moments are false.", "The lowest plasmon is taken as the first energy at which ε₁ rises through zero with an ε₂ under 2, or under 5 if that zero is sharp. The strongest peak of energy loss can lie far higher. Over 8 eV ε₁ often grazes zero, so the plasmon can be many eV wide, and another zero could have counted. Its energy hasn't been tested against measurement.", "The remaining notes are on the crystal's structure and ground state.", "r²SCAN puts the magnetic metals Cr, Fe and Co too low in energy beside many of their compounds, so one that has been made can seem unstable, most of all where that element is among its competing phases.", "r²SCAN can give a metal moments that are too large, or that the real one lacks, and can choose the wrong order."], "caution": "The crystal's structure or ground state is in some doubt; see the notes after the results.", "structure": {"cell": {"a": 3.846, "c": 7.454}, "sites": [["Mo", "2a", 0, 0, 0], ["Fe", "2b", 0, 0, 0.5], ["Rh", "4d", 0, 0.5, 0.25]], "relaxed_in": "r²SCAN", "starting_structure": "a calculated one from the Alexandria database"}, "values": {"unscreened_plasma_energy_of_free_electrons_eV": 5.99, "least_unscreened_plasma_energy_over_polarisations_eV": 5.86, "polarisation_of_plasmon_and_onset": "none, as they are those of the mean ε", "lowest_plasmon_eV": 9.46, "interband_onset_eV": null, "reflectance_percent": {"450 nm": 65, "550 nm": 62, "633 nm": 64, "650 nm": 64}, "permittivity_at_633_nm": {"ε1": 2.7, "ε2": 41}, "interband_ε2": {"0.5 eV": 24, "0.75 eV": 27, "1 eV": 32, "1.25 eV": 43, "1.5 eV": 46, "2 eV": 40, "3 eV": 34, "5 eV": 9.0}, "colour_CIELAB": {"L*": 83, "a*": 1, "b*": -2, "C*": 2}, "sunlight_absorbed_by_an_opaque_piece_percent": 35, "daylight_through_a_10_nm_film_percent": 10, "width_of_hyperbolic_range_eV": 0.0, "absorption_of_a_small_sphere_in_water_um2_per_um3": {"400 to 700 nm": 6.9, "700 to 1350 nm": 3.0}, "mean_interband_ε2_from_800_to_2500_nm": 35}, "ground_state": {"method": "r²SCAN", "program": "dft", "energy_above_hull_meV_per_atom": 62, "magnetic_order": "ferromagnetic", "kind_of_order_is_decided_in_this_method": false}, "notes_on_the_results": {"notes": ["The free electrons' plasma energy is 5.99 eV (6.1 across c and 5.9 along c). The mean ε₁ first rises through zero at 0.88 eV, but with an ε₂ of 35 that is too damped to count as a plasmon. The lowest zero that is sharp, or has little loss, is the plasmon at 9.46 eV.", "Up to 8 eV, the mean ε₂ of the transitions between bands has a local peak of 46 at 1.5 eV. It is already over 1 at 0.3 eV, the lowest energy that is looked at, so no onset is given. A clear window, in which it stays under 1 just above the plasmon, is looked for only where the plasmon lies under 5 eV.", "At 633 nm, depending on the polarisation, it reflects 65% across c and 60% along c, a contrast of 5 points.", "The absorption of a small sphere of it in water has no strong, clear peak between 0.5 and 5 eV, but rises to 48 μm² per μm³ by 5 eV. The sphere's plasmon needs ε₁ near −3.5 and a small ε₂.", "From 1.99 eV to 2.95 eV, ε₁ is negative for one polarisation and positive for another, and that is the widest of several such stretches. But to count as hyperbolic it has to be larger in size than ε₂ in both, and no such range is 0.05 eV wide. Within that stretch it comes nearest at 2.61 eV, where ε is −6.0 + 37i across c and 5.5 + 34i along c.", "The remaining notes are on the crystal's structure and ground state.", "The magnetic order is undecided, since the lowest states are too close to rank with confidence."]}, "run_times": {"this_property": ["r²SCAN single point with independent-particle optics (4 atoms, 3,888 k-points, 972-point k-mesh for the optics, 72 bands, k·p interpolation between the k-points, spin-polarised): 94 s on 4 vCPUs (AMD EPYC)."]}}